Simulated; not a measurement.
{"property": "adsorption energy beyond DFT", "adsorbate": "CH4", "adsorbate_name": "methane", "adsorbate_formula": "CH4", "surface": "bare monoclinic ZrO₂(-111)", "series": ["Adsorption of the hydrides of C, N, O and F on bare monoclinic ZrO₂(-111), changing the element", "Adsorption of the fluoromethanes on bare monoclinic ZrO₂(-111), changing the number of F", "Adsorption of CHx on bare monoclinic ZrO₂(-111), changing the number of H", "Adsorption of compounds of C on bare monoclinic ZrO₂(-111), changing the ligands", "Adsorption of the compounds MH4 on bare monoclinic ZrO₂(-111), changing the central atom M", "Adsorption of CH4 on bare oxides, changing the oxide", "Adsorption of CH4 on monoclinic ZrO₂(-111), changing how the surface is ended"], "definition": "The energy of the slab with one adsorbate, less those of the relaxed clean slab and the free adsorbate, so that a negative one means binding. It has no zero-point, thermal or spin–orbit term.", "slab": "The slab was cut from the bulk crystal, with 3 trilayers, of which the lowest is held. Its back is bare and relaxed. Its cell has 72 O and 36 Zr, and one adsorbate on one side, which is 0.75 per nm².", "structures": "A value beyond DFT is from single points on r²SCAN+rVV10's lattice and structures, and not at its own minimum. The structure with the adsorbate is the lowest found in which it stays whole, from poses that learned potentials proposed. Its H is near enough to the surface's Zr for a long or partial bond.", "methods": {"RPA": "Exact exchange and the RPA's correlation on PBEsol's orbitals, with PAW, cutoffs of 570 eV for the orbitals and 200 eV for the response, and the DFT code's own corrections for that cutoff and for the mesh. It takes the whole slab, without spin, in a cell 22 Å high, with the Γ point, and the free adsorbate in a box. rSE adds renormalised single excitations.", "the functionals": "Plane-wave PAW DFT, with a dipole correction and Gaussian smearing of 0.01 eV, extrapolated to none. r²SCAN+rVV10 relaxed the slabs at a cutoff of 570 eV with the Γ point. rev-vdW-DF2, RPBE-D3, HSE06-D3 and ωB97M-V are self-consistent single points on those structures, at 510 eV (570 for ωB97M-V). D3 is the dftd3 library's, with zero damping for RPBE and Becke–Johnson damping for HSE06. The free adsorbate is in a box, at Γ. The DFT code's cutoffs are the middle of a smooth edge, and its single points have its search for lower electronic states. The slab's runs have no spin, and that with the adsorbate was tested for a magnetic state."}, "known_errors": {"beyond DFT": "This sort of face and adsorbate is unchecked against measurements. Against 13 measured energies of small molecules on bare TiO₂, RPA+rSE erred by 0.23 eV (29%) on average, nearly all by binding too strongly, which missed our marks; RPA erred by 0.06 eV (8%) on average, which met our marks; r²SCAN+rVV10 erred by 0.14 eV (18%) in the same cases. rSE can overshoot in bonds to a metal with an empty d shell. In 76 adsorptions on covalent faces, mostly weak ones (with a median of 0.4 eV), correcting a cluster to CCSD(T) moved RPA+rSE by 0.03 eV (6%) on average, and the RPA alone lay 0.09 eV (17%) from the result. In tests of convergence alone, a finer mesh or a higher response cutoff moved the RPA by 0.01 eV (1%) on average.", "the functionals": "Against 25 measured energies of small molecules on bare MgO, TiO₂ and ZnO, r²SCAN+rVV10 passed our check. It missed them by 0.12 eV on average (20% of their mean), always binding too strongly, and changes between like cases by 0.08 eV (23%). The other methods' errors in the energies were 9% in rev-vdW-DF2, 17% in RPBE-D3, 24% in HSE06-D3 and 19% in ωB97M-V. In 76 adsorptions of molecules on silicon and, less often, its oxide and nitride, mostly weak ones, the mean differences from our values corrected to CCSD(T) were 8% (0.05 eV) for r²SCAN+rVV10, 10% for rev-vdW-DF2, 12% for ωB97M-V, 15% for RPBE-D3 and 17% for HSE06-D3. In 70 random cases, two searches that were at least as thorough as this one differed by over 0.05 eV in five (by up to 1.2 eV, or about 50%), and in a sixth only one of them found a minimum with the molecule whole. So a lower structure is missed in a few per cent or more. In 25 cases, 1.3 to 2 times the area moved the energy by 0.02 eV on average (1%), and 0.19 at most. In 27 cases on nine crystalline faces, a slab half as thick again moved it by 0.01 eV on average (1%) and 0.08 at most, but on rutile TiO₂(110) the thickness moved it by up to 0.3 eV (12%)."}, "adsorption_energy_eV": {"RPA+rSE": -0.28, "RPA": -0.2, "r²SCAN+rVV10": -0.29, "rev-vdW-DF2": -0.22, "RPBE-D3": -0.22, "HSE06-D3": -0.31, "ωB97M-V": -0.3}, "agreement": "All the methods agree on the sign.", "parts_of_RPA+rSE_eV": {"without_correlation": 0.23, "RPA_correlation": -0.43, "single_excitations": -0.08}, "structure": {"about": "In Å, from the slab's nearest atom, with z along the outward normal.", "cell_ang": [[11.97, 0.0, 0.0], [-4.981, 11.115, 0.0], [0.0, 0.0, 26.0]], "adsorbate": ["C 1.89 1.75 2.33", "H 1.57 2.27 3.23", "H 2.30 2.50 1.65", "H 1.02 1.23 1.93", "H 2.65 1.02 2.58"], "nearest_atoms_of_the_slab": ["O 0.00 0.00 0.00", "O 3.24 2.14 -0.74", "Zr 1.21 1.56 -0.68", "O 3.34 4.61 0.45", "O 0.60 3.65 -0.09", "O 2.46 -0.20 -0.46", "Zr 4.45 3.81 -0.99", "Zr 1.83 5.53 -0.45", "Zr 1.16 -1.89 -0.45", "O -0.84 2.02 -1.48"]}, "run_times": ["the RPA on PBEsol's orbitals, in the DFT code (113 atoms): 61 s on one H200.", "the RPA on PBEsol's orbitals, in the DFT code (108 atoms): 62 s on one H100.", "the RPA on PBEsol's orbitals, for the free adsorbate, in the DFT code (5 atoms): 16 s on one H200."]}